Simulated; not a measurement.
{"formula": "BaTe2F10", "space_group": "C2/c", "property": "point defect", "of": {"defect": "F vacancy", "site": ["F", "8f", 0.1676, 0.0968, 0.4625]}, "method": {"name": "r²SCAN+rVV10 supercell at one k-point, searched from several starting structures in PBEsol, corrected for its size, and set against HSE06's band edges", "program": "VASP 6.6.1, with our DFT code for the band edges and the permittivity, and pydefect 0.10.1 for the correction", "known_error": "Seven anion vacancies' levels were 0.6 eV from measured ones on average; formation energies were 0.5 eV off for Schottky and Frenkel pairs, nearly all in halides, and a like calculation of neutral oxygen vacancies was 0.8 eV off."}, "notes": ["Charges from +1 to −1 were calculated, in a supercell of 78 atoms whose images lie 10.0 Å apart. There, at one mean-value k-point, away from Γ, VASP relaxed ten defect structures with PBEsol, and then, with r²SCAN+rVV10, the best at each charge that the defect held. A relaxation stops, often at its first step in the second functional, once it is predicted to gain under 4 meV more in the first or 8 meV in the second, and that gain is counted. One that runs out of steps may have up to 50 meV left. The size correction (after Kumagai and Oba) uses a static permittivity of 6.4 to 10.0 by axis. Of three sites it is on the one that is lowest at a charge of +1, by 0.00 and 0.12 eV in PBEsol. Its other charges were started only there, and on another site its levels may differ. Of the five sites that F has, only three were calculated.", "The remaining notes are on the crystal's structure and ground state.", "The gap of a halide in r²SCAN+rVV10 is typically 25 to 35% too narrow, by our tests."], "values": {"host_band_gap_eV": 6.56, "stable_charges": [1, -1], "further_charges_may_be_stable": true, "transition_levels": [{"charges": "+1/-1", "above_valence_band_eV": 3.88, "below_conduction_band_eV": 2.68}], "formation_energy_with_fermi_level_at_valence_band_top_eV": {"+1": -2.28, "0": 1.6, "-1": 5.49}, "formation_energy_with_fermi_level_in_mid_gap_eV": 1.0, "growth_for_these_energies": {"favours_the_defect": "most", "chemical_potentials_from_elements_at_0_K_eV": {"F": -2.95}, "in_equilibrium_with": ["elemental Te", "solid BaTeF₆ (structure by analogy)"]}, "opposite_growth": {"chemical_potentials_from_elements_at_0_K_eV": {"F": -1.88}, "in_equilibrium_with": ["solid BaTeF₆ (structure by analogy)", "solid TeF₆ from the Materials Project"], "adds_to_formation_energy_eV": 1.08}, "capture_of_a_carrier": {"charge_before": -1, "captures": "hole", "zero_phonon_line_eV": 3.88, "relaxation_energy_eV": 1.34, "mean_phonon_energy_meV": 43, "huang_rhys_factor": 31.0, "classical_barrier_to_nonradiative_capture_eV": 1.21, "emission_peak_if_radiative_eV": 2.54, "emission_width_at_300_K_eV": 0.68}}, "structure": {"cell": {"a": 17.112, "b": 4.816, "c": 9.992, "beta": 111.54}, "sites": [["Ba", "4e", 0, 0.04, 0.25], ["Te", "8f", 0.1606, 0.452, 0.5642], ["F", "8f", 0.061, 0.2538, 0.555], ["F", "8f", 0.0737, 0.4389, 0.8695], ["F", "8f", 0.1094, 0.2747, 0.1522], ["F", "8f", 0.1676, 0.0968, 0.4625], ["F", "8f", 0.2024, 0.2612, 0.7485]], "relaxed_in": "r²SCAN+rVV10", "starting_structure": "a calculated one from the Materials Project"}, "ground_state": {"method": "r²SCAN+rVV10", "program": "our DFT code", "energy_above_hull_meV_per_atom": 0, "magnetic_order": "none"}, "notes_on_the_results": {"notes": ["Aligned by the mean electrostatic potential, HSE06's valence-band top lies 0.64 eV below r²SCAN+rVV10's, and its conduction-band bottom 0.41 eV above r²SCAN+rVV10's, whose gap is 5.51 eV with the supercell's settings. These values leave out spin–orbit coupling, which narrows the ground state's gap by 0.10 eV. Unless it is said below, a deep level stays put while those edges move, so its depth changes by that edge's shift.", "The level (+1/−1) takes more than one electron at once, but there the charge 0 lies 0.00 eV higher, so near that a negative U isn't shown.", "At a charge of +1, one F atom nearby moves 2.3 Å, into the empty site (so that the vacancy is then on that atom's site), and then has 1 Te at 1.96 Å. At a charge of −1, one F atom nearby moves 2.5 Å, into the empty site (so that the vacancy is then on that atom's site), and then has 1 Te at 2.23 Å and 1 Ba at 2.72 Å.", "At a charge of −1 the defect can capture a hole from the valence-band top, which frees 3.88 eV. The atoms then move, by 6.0 amu^½ Å in mass-weighted distance, and give 1.34 eV to phonons, so the emission peaks at 2.54 eV. Of that relaxation, 0.47 eV is the correction for the cell's size, mostly for the ions' polarisation beyond it. The motion and its forces are only those within the cell. By the forces that set off that motion, the phonons' mean energy is 43 meV, and so the Huang–Rhys factor is 31. That makes the band 0.57 eV wide at half its height in the cold, and 0.68 eV at 300 K. The two states' parabolas cross 1.2 eV up, which is the classical barrier to capture without light. Any error in HSE06's gap passes into these energies. This capture is at the level (0/−1), 3.88 eV above the valence-band top and 2.68 eV below the conduction-band bottom. That isn't among the levels above, since the state at a charge of 0 misses being stable by 0.00 eV where it comes nearest. In that state, with one unpaired electron and 65% of the atoms' spin on one Te, one F atom nearby moves 2.4 Å, into the empty site (so that the vacancy is then on that atom's site), and then has 1 Te at 2.08 Å and 1 Ba at 2.87 Å. Stiff modes rule the phonons' mean energy, so the Huang–Rhys factor is a lower bound. The hole is taken from its band's edge, though by this method it first traps itself in this crystal, by 1.22 eV, which would lower the zero-phonon line by as much. In our tests in GaN, this method's emission peaks were 0.15 to 0.9 eV too low.", "F₂ is taken as no richer than at 1000 K and 1 bar, and all else is at 0 K. With the Fermi level less than 2.28 eV above the valence-band top, or less than 1.07 eV below the conduction-band bottom, its energy is below zero, so it would form until it had pushed the Fermi level back.", "At a charge of +1 and −1 the vacancy has moved from the site that is named to a neighbouring one, which may be of another kind. Only the nearest neighbours are listed, so longer bonds may be left out. HSE06 often makes so wide a gap too narrow, by a few tenths of an eV or, in the widest, by over 2 eV, so levels may lie further from one edge or both than is given, and one just inside the true gap may be missed. The edges' error also passes into the formation energies of charged states, and of those with a shallow or localised carrier."]}, "run_times": {"this_property": ["Our DFT code, r²SCAN single point (26 atoms, 30 k-points): 13 s on 4 vCPUs (AMD EPYC).", "Our DFT code, r²SCAN single point (26 atoms, 108 k-points): 18 s on 16 vCPUs (AMD EPYC).", "Our DFT code, r²SCAN single point with band energies, 3 runs (26 atoms, 30 k-points): from 12 s (bands at 33 k-points) to 14 s (bands at 67 k-points) on 16 vCPUs (AMD EPYC), summing to 39 s.", "Our DFT code, HSE06 single point with band energies (26 atoms, 16 k-points, bands at 4 k-points): 2.2 min on 16 vCPUs (AMD EPYC).", "Our DFT code, r²SCAN single point with band energies (26 atoms, 60 k-points, bands at 4 k-points): 23 s on 4 vCPUs (Intel Xeon 6975P-C).", "Our DFT code, r²SCAN DFPT Γ-point phonons, permittivity and Born charges with their ground state (26 atoms, 30 k-points, further k-points of its own for the field's response): 77 s on 16 vCPUs (AMD EPYC).", "pydefect, finite-size charge corrections, 10 runs: 2 to 4 s each on 4 vCPUs, summing to 24 s.", "Its runs, timed or not, include those on the perfect crystal, and any on an element, but not those behind its hull of competing phases."]}}